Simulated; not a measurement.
{"title": "A matched pair for the selective deposition of HfO₂: HfCl₄, with BuSH as the inhibitor, on Cu(111) and on crystalline HfO₂", "precursor": "HfCl₄ [hafnium tetrachloride]", "inhibitor": "BuSH [butanethiol]", "co-reactant": "H₂O [water]", "series": ["Selective deposition: HfCl₄ [hafnium tetrachloride], after BuSH [butanethiol], on two surfaces. The first is bare Cu(111), and the second is each member in turn"], "method": "Plane-wave PAW DFT, on periodic slabs. Learned potentials quenched any glass and proposed the poses and paths, and r²SCAN+rVV10 refined the lowest, so it gives the structures, bond lengths and charges. The other functionals' energies are single points on those structures, with hybrids only where the slab has a gap. A lower pose or path may exist, and only a few sorts of first reaction were searched. On a layer those were up to three sorts at what is left of the surface, and one attack on the inhibitor.", "known_errors": "Such calculations failed our test of whether they predict a measured selectivity. A kinetic rule, which we fixed beforehand, turned their energies into a call of growth on one surface, on the other, or with no selectivity. It was right for 22 of 50 published cases (44%), where always saying “no selectivity” is right for 25. Of the 25 selective cases it got 6 and had 3 backwards, and it called 9 of the other 25 selective. Where all the functionals agreed it was right for 19 of 38. On 24 further cases it got 11, as does that same guess. This tests the slabs, the energies and that rule together, and says nothing of any one energy's accuracy. The simpler comparisons of rates that are given here weren't tested themselves, and neither they nor the methods' agreement should be read as a forecast of whether or where a film grows. Each surface is one small, ideal patch, which is taken to stay as it is. A rate is that of the most reactive site that was found, however scarce, so a face with few such sites can seem as reactive as one with many. Steps, grain boundaries, dirt, later reactions, the precursor's decomposition in the gas and the growth of nuclei are left out, so a ratio of first steps' rates isn't a film's selectivity. This method's transition states missed our check against measurements: r²SCAN+rVV10 put 18 of 19, mostly of small molecules on silicon and metals, lower against the gas than experiments do, and was off by 0.38 eV on average (76% of their mean size, or 3.7 decades in a rate at 250 °C), and rev-vdW-DF2 by 0.30 eV (59%). A second check judged r²SCAN+rVV10's mean errors by pass marks that we fixed beforehand. Its measurements are mostly of small molecules, and its desorptions mostly of weakly bound ones, near 200 K. The 55 free-energy barriers to desorption from metals were 22% off, mostly too high, which passes, but is no better than guessing one value for all (rev-vdW-DF2 was 30% off, mostly too low, and misses). Without Au and Ag r²SCAN+rVV10's error is 32%, which would miss. The 31 on bare oxides and graphite were 18% off, which passes (rev-vdW-DF2 was 29% off, and misses). The 20 prefactors of desorption were 1.5 decades off, mostly too high, which only just passes, but is no better than guessing one value for all. The 16 free-energy barriers to a first reaction on metals were 26% off, mostly too low, which misses (rev-vdW-DF2 was 26% off, mostly too low, and misses). The 14 free-energy barriers to a layer's decomposition on metals were 51% off, mostly too high, which misses, and is no better than guessing one value for all (rev-vdW-DF2 was 50% off, and misses). The worst was four times too high, in a perfect layer that left its fragments no free site, and 3 more layers gave no value. The 10 chances that a precursor reacts at a collision were 4.2 decades off, too high in 8, which misses, and is no better than guessing one value for all (rev-vdW-DF2 was 4.0 decades off, too high in 8, and misses). About half of those references are our estimates from the dose that saturates a face, whereas the calculation is for its best site. The 12 chances that H₂ or CH₄ reacts at a collision with a metal were 1.6 decades off, too high in 12, which passes (rev-vdW-DF2 was 1.0 decades off, too high in 10, and passes). The 43 full layers' densities were 27% off, which misses. On metals the outcome was right for 42 of 43 molecules that react on heating, and 18 of 27 that leave whole, which misses. Another 5 of its slowest cases hadn't ended. No rate was checked for a precursor of Mo, Ru or Hf, on a native oxide, or for any precursor on a layer.", "definitions": "Energies are electronic ones, in eV, with no zero-point term. A binding energy, a top and a reaction energy count from the surface and the molecule apart, and are negative where they lie lower. A reaction's top is its highest saddle, or what stands in for one, and its products may lie higher still. Its barrier is that top above the whole molecule's bound state, as it's given. No barrier was searched between that state and the gas or a path's start, so the desorption barrier is taken as the binding's size. A reaction's values are those of the site where its path was followed, and its product may lie lower at another. A table of the fastest reaction's rates takes each method's own fastest at each temperature. But on a layer each reaction's way in from the gas was followed too, and gives the top where it's the harder step. A layer's loss counts from the intact layer, with any co-reactant apart. It's that of one of the better-held molecules, so a weaker one may go sooner, and the last ones later. A method that has no value for it is given r²SCAN+rVV10's in the fates. Those and the uptakes are a freshly dosed layer's, before any co-reactant. A star marks what is bound to the surface, and ·H a molecule or ligand that has taken up a hydrogen.", "rates": {"about": "Rates are by transition-state theory, from each named method's energies on r²SCAN+rVV10's structures, with a value for each temperature. The spread is the range of the methods' logarithms. rev-vdW-DF2 and optB88-vdW are close kin, so their agreement shows little. Gases are ideal, with their translation, rigid rotation, symmetry number and spin. Calculated vibrations are r²SCAN+rVV10's harmonic ones, of the whole molecule and of the surface's light atoms that it engages. A small imaginary one counts as real, and any under 50 cm⁻¹ is raised to that. Vibrations from the clean face are r²SCAN+rVV10's harmonic ones for the same sort of state without the inhibitor, so they leave out any entropy that crowding takes. Estimated vibrations come from a rule of ours, which turns a gas's rigid motions into soft vibrations and is fitted to calculated ones, so their prefactors are only typical ones. On 919 calculated states, most of them outside that fit, it misses the free energy's thermal part by 12% on average (about 13-fold in a rate at 280 °C), and by far more with bulky ligands, so it's shifted to match a like calculated state where there is one. Every site is taken to cover 0.2 nm², to match the calculated one, to ignore its neighbours and to trap each molecule that strikes it while it's empty. Desorption follows from that by detailed balance. “At once” marks a constant over kT/h, about 10¹³ s⁻¹, where this theory fails and no spread is given. A reaction's rate is how fast an unreacted site is converted for good, if that were its only reaction. A product can fall back until its by-product leaves, or until a further step uses it up, which is assumed to take a second. Only the time that a site spends unreacted is counted, so a rate can exceed that step's. A layer's group that leaves as a molecule counts as lost only once it's in the gas. An H atom that splits off an arriving molecule on a metal is assumed not to return. The rate includes the wait for a molecule, so it can't exceed the collisions, and methods that all reach that limit may still differ on the barrier. Tunnelling, other conformers and a weakly bound molecule's free gliding are left out, so the spread isn't the whole error. These are single steps on an ideal face, and not rates of growth.", "celsius": [150, 250, 350], "pressures_Pa": {"precursor": 10, "inhibitor": 100, "co-reactant": 100}}, "surfaces": {"Cu(111)": {"is": "bare Cu(111)", "work_function_eV": {"r²SCAN+rVV10": 4.93}}, "crystalline HfO₂": {"is": "hydroxylated monoclinic HfO₂(-111), with 2.3 terminal OH and 2.3 bridging OH per nm²", "note": "A terminal OH can lean over to bridge two Hf at almost no change of energy, so an adsorbate can move it. On the like face of ZrO₂ every OH is bridging.", "slab's_band_edges_from_the_vacuum_eV": {"r²SCAN+rVV10": {"highest_filled": -7.01, "lowest_empty": -2.15}, "HSE06-D3(BJ)": {"highest_filled": -7.74, "lowest_empty": -1.76}}}}, "precursor_on_the_clean_surfaces": {"Cu(111)": {"cell": "0.88 nm², 64 atoms before the gas, 4×4 k-points and 510 eV", "whole_molecule": {"held_by": "4 bonds between its Hf and the face's Cu and 3 bonds between its Cl and the face's Cu", "shortest_distances_Å": {"its Hf to the face's Cu": 2.51, "its Cl to the face's Cu": 2.43}, "its_most_stretched_bond": "Hf–Cl, by 8%", "bader_charge_of_the_bound_molecule_e": -0.3, "binding_energy_eV": {"r²SCAN+rVV10": -1.24, "rev-vdW-DF2": -0.72, "optB88-vdW": -0.78, "spread": "0.52 eV (42%)"}, "vibrations": "calculated", "desorption": {"log10_prefactor_per_second_at_250_C": 16.5, "log10_rate_constant_per_second": {"r²SCAN+rVV10": [3.0, 5.6, 7.4], "rev-vdW-DF2": [9.2, 10.6, 11.6], "optB88-vdW": [8.5, 10.1, 11.1], "spread": [6.2, 5.0, 4.2]}}}, "fastest_reaction_by_r²SCAN+rVV10_at_250_C": {"equation": "HfCl₄ → HfCl₃* + Cl*", "doubts": ["Some of these results are doubtful; see the notes after them."], "sort": "scission of its Hf–Cl bond", "lengths_at_its_top_Å": {"Hf–Cl, parting": 2.95}, "bader_charge_of_the_gas's_atoms_at_its_end_e": -0.21, "reaction_energy_eV": {"r²SCAN+rVV10": -1.19, "rev-vdW-DF2": -0.71, "optB88-vdW": -0.77, "spread": "0.48 eV (40%)"}, "vibrations": "calculated", "log10_prefactor_per_second_at_250_C": 12.8, "notes_on_the_results": {"doubts": ["By r²SCAN+rVV10 at 250 °C its product mostly falls back, so its rate rests on the assumed further step, and would be higher if that is quicker, as when its parts move apart on the metal or one of them desorbs."]}}}, "crystalline HfO₂": {"cell": "1.31 nm², 126 atoms before the gas, 1×1 k-points and 540 eV", "whole_molecule": {"held_by": "2 bonds between its Hf and the face's O, 2 bonds between its Cl and the face's Hf and 1 hydrogen bond between its Cl and the face's H", "shortest_distances_Å": {"its Hf to the face's O": 2.08, "its Cl to the face's Hf": 2.58, "its Cl to the face's H": 2.01}, "its_most_stretched_bond": "Hf–Cl, by 11%", "bader_charge_of_the_bound_molecule_e": -0.1, "binding_energy_eV": {"r²SCAN+rVV10": -3.03, "rev-vdW-DF2": -2.48, "optB88-vdW": -2.67, "HSE06-D3(BJ)": -3.24, "ωB97M-V": -3.2, "spread": "0.76 eV (25%)"}, "vibrations": "calculated", "desorption": {"log10_prefactor_per_second_at_250_C": 17.7, "log10_rate_constant_per_second": {"r²SCAN+rVV10": [-17.1, -10.5, -6.0], "rev-vdW-DF2": [-10.5, -5.1, -1.5], "optB88-vdW": [-12.8, -7.0, -3.0], "HSE06-D3(BJ)": [-19.6, -12.4, -7.6], "ωB97M-V": [-19.1, -12.0, -7.3], "spread": [9.1, 7.3, 6.1]}}}, "fastest_reaction_by_r²SCAN+rVV10_at_250_C": {"equation": "O–H* + HfCl₄ → O–HfCl₃* + HCl", "doubts": ["Some of these results are doubtful; see the notes after them."], "sort": "exchange of its Cl with the face's O–H", "lengths_at_its_top_Å": {"O–H, parting": 2.57, "H–Cl, forming": 1.3, "Hf–O, forming": 1.88}, "reaction_energy_with_the_by_product_in_the_gas_eV": {"r²SCAN+rVV10": -1.77, "rev-vdW-DF2": -1.37, "optB88-vdW": -1.5, "HSE06-D3(BJ)": -1.95, "ωB97M-V": -1.88, "spread": "0.58 eV (33%)"}, "desorption_barrier_of_the_by_product_eV": {"r²SCAN+rVV10": 0.72, "rev-vdW-DF2": 0.61, "optB88-vdW": 0.68, "HSE06-D3(BJ)": 0.72, "ωB97M-V": 0.7, "spread": "0.11 eV (15%)"}, "vibrations": "calculated and estimated", "log10_prefactor_per_second_at_250_C": 12.4, "notes_on_the_results": {"doubts": ["Its saddle is very loose, or another motion's."]}}, "other_reactions": [{"equation": "HfCl₄ → HfCl₃* + Cl*", "r²SCAN+rVV10": {"reaction_energy_eV": -2.97}, "notes_on_the_results": {"doubts": ["At 250 °C its product mostly falls back."]}}]}}, "inhibitor_on_the_clean_surfaces": {"Cu(111)": {"cell": "0.88 nm², 64 atoms before the gas, 4×4 k-points and 510 eV", "whole_molecule": {"held_by": "1 bond between its S and the face's Cu", "shortest_distances_Å": {"its S to the face's Cu": 2.34}, "bader_charge_of_the_bound_molecule_e": 0.05, "binding_energy_eV": {"r²SCAN+rVV10": -1.14, "rev-vdW-DF2": -0.9, "optB88-vdW": -1.0, "spread": "0.24 eV (21%)"}, "vibrations": "calculated", "desorption": {"log10_prefactor_per_second_at_250_C": 17.3, "log10_rate_constant_per_second": {"r²SCAN+rVV10": [4.6, 7.0, 8.7], "rev-vdW-DF2": [7.4, 9.3, 10.6], "optB88-vdW": [6.3, 8.4, 9.9], "spread": [2.8, 2.3]}}}, "fastest_reaction_by_r²SCAN+rVV10_at_250_C": {"equation": "BuSH → SBu* + H*, by S–H scission", "doubts": ["Some of these results are doubtful; see the notes after them."], "sort": "scission of its S–H bond", "lengths_at_its_top_Å": {"S–H, parting": 1.67}, "bader_charge_of_the_gas's_atoms_at_its_end_e": -0.68, "reaction_energy_eV": {"r²SCAN+rVV10": -1.89, "rev-vdW-DF2": -1.42, "optB88-vdW": -1.44, "spread": "0.47 eV (25%)"}, "vibrations": "calculated", "log10_prefactor_per_second_at_250_C": 13.1, "notes_on_the_results": {"doubts": ["Its reaction energy is that of a lower form of the product, to which no way was calculated."]}}, "other_reactions": [{"equation": "BuSH → SH* + C₄H₉*", "doubts": ["Some of these results are doubtful; see the notes after them."], "r²SCAN+rVV10": {"reaction_energy_eV": -1.34}, "notes_on_the_results": {"doubts": ["At 250 °C its product mostly falls back.", "Its reaction energy is that of a lower form of the product, to which no way was calculated."]}}]}, "crystalline HfO₂": {"cell": "1.31 nm², 126 atoms before the gas, 1×1 k-points and 540 eV", "whole_molecule": {"held_by": "1 bond between its S and the face's Hf and 1 hydrogen bond between its H and the face's O", "shortest_distances_Å": {"its S to the face's Hf": 2.85, "its H to the face's O": 1.86}, "bader_charge_of_the_bound_molecule_e": 0.04, "binding_energy_eV": {"r²SCAN+rVV10": -1.26, "rev-vdW-DF2": -1.06, "optB88-vdW": -1.25, "HSE06-D3(BJ)": -1.35, "ωB97M-V": -1.27, "spread": "0.29 eV (23%)"}, "vibrations": "calculated", "desorption": {"log10_prefactor_per_second_at_250_C": 18.0, "log10_rate_constant_per_second": {"r²SCAN+rVV10": [4.2, 6.9, 8.6], "rev-vdW-DF2": [6.5, 8.7, 10.2], "optB88-vdW": [4.2, 6.9, 8.6], "HSE06-D3(BJ)": [3.0, 5.9, 7.8], "ωB97M-V": [4.1, 6.8, 8.5], "spread": [3.5, 2.8, 2.4]}}}, "fastest_reaction_by_r²SCAN+rVV10_at_250_C": {"equation": "OH* + BuSH → SBu* + H₂O (one of its paths)", "sort": "condensation of its S–H with the face's O–H group", "lengths_at_its_top_Å": {"S–H, parting": 1.61, "H–O, forming": 1.26, "Hf–S, forming": 3.74}, "desorption_barrier_of_the_by_product_eV": {"r²SCAN+rVV10": 0.71, "rev-vdW-DF2": 0.65, "optB88-vdW": 0.69, "HSE06-D3(BJ)": 0.7, "ωB97M-V": 0.65, "spread": "0.06 eV (8%)"}, "vibrations": "calculated", "log10_prefactor_per_second_at_250_C": 12.7}, "other_reactions": [{"equation": "BuSH → SBu* + H*, by S–H scission", "r²SCAN+rVV10": {"reaction_energy_eV": -1.22}, "notes_on_the_results": {"doubts": ["At 250 °C its product mostly falls back."]}}, {"equation": "OH* + BuSH → SBu* + H₂O (one of its paths)", "notes_on_the_results": {"doubts": ["A path with a saddle 0.25 eV lower was passed over, for its poorer product or its other stages."]}}]}}, "inhibitor_layers": {"Cu(111)": {"form": "a layer of C₄H₉S from BuSH, held by S–Cu bonds (BuSH → C₄H₉S* + ½ H₂)", "molecules_in_the_cell": 9, "molecules_per_nm2": 6.1, "height_Å": 7.9, "bonds_to_the_face": {"S–Cu": {"for_each_molecule": 3.0, "mean_Å": 2.31}}, "share_of_the_face_hidden_from_above": 0.97, "widest_opening_from_above_Å": 0.4, "widest_opening_with_one_missing_Å": 2.2, "energy_of_adding_the_first_eV": {"r²SCAN+rVV10": -1.59, "optB88-vdW": -1.23}, "loss_by_heat": {"equation": "C₄H₉S* → C₄H₉* + S*", "doubts": ["Some of these results are doubtful; see the notes after them."], "reaction_energy_eV": {"r²SCAN+rVV10": 1.39, "rev-vdW-DF2": 1.29, "optB88-vdW": 1.25, "spread": "0.14 eV (10%)"}, "vibrations": "calculated and estimated", "log10_rate_of_crossing_its_top_per_molecule_per_second": {"r²SCAN+rVV10": [-5.1, -1.6, 0.7], "rev-vdW-DF2": [-3.7, -0.5, 1.7], "optB88-vdW": [-3.4, -0.3]}, "notes_on_the_results": {"doubts": ["By r²SCAN+rVV10 at 250 °C its product mostly falls back, so its rate of crossing is an upper limit on its decomposing by this path.", "In C₄H₉S* → C₄H₉* + S* nothing was followed to the gas. Its products lie where the path ended, which may be far above their lowest places. So the molecule may decompose nearly as fast as it crosses that top."]}}, "loss_by_H₂O": {"equation": "C₄H₉S* + H₂O → BuSH + OH*", "doubts": ["Some of these results are doubtful; see the notes after them."], "reaction_energy_with_the_by_product_in_the_gas_eV": {"r²SCAN+rVV10": 1.75, "rev-vdW-DF2": 1.65, "optB88-vdW": 1.76, "spread": "0.11 eV (6%)"}, "the_same_with_the_product_settled_to_a_lower_form_which_the_rates_do_not_use_eV": {"r²SCAN+rVV10": 1.51, "rev-vdW-DF2": 1.42, "optB88-vdW": 1.52, "spread": "0.10 eV (7%)"}, "vibrations": "calculated", "notes_on_the_results": {"doubts": ["A stretch of its way has no located saddle, and a higher one may lie there.", "This is of H₂O's binding. No bound state of the whole molecule was found."]}}}, "crystalline HfO₂": {"form": "a layer of C₄H₉S from BuSH, held by S–Hf bonds, in place of some of the face's OH (BuSH + OH* → C₄H₉S* + H₂O)", "molecules_in_the_cell": 5, "molecules_per_nm2": 3.8, "height_Å": 4.6, "bonds_to_the_face": {"S–Hf": {"for_each_molecule": 1.8, "mean_Å": 2.67}}, "share_of_the_face_hidden_from_above": 0.94, "widest_opening_from_above_Å": 2.1, "widest_opening_with_one_missing_Å": 2.8, "face's_protons_left_in_the_cell": {"O–H": 1}, "energy_of_adding_the_first_eV": {"r²SCAN+rVV10": -0.35, "rev-vdW-DF2": -0.24, "HSE06-D3(BJ)": -0.62, "ωB97M-V": -0.41}, "loss_by_heat": {"equation": "C₄H₉S* + H* → BuSH", "doubts": ["Some of these results are doubtful; see the notes after them."], "note": "In r²SCAN+rVV10 its top is crossed far faster than this, and the rate is set by the escape of what leaves.", "reaction_energy_with_the_by_product_adsorbed_eV": {"r²SCAN+rVV10": 0.66, "rev-vdW-DF2": 0.55, "optB88-vdW": 0.52, "ωB97M-V": 0.67}, "reaction_energy_with_the_by_product_in_the_gas_eV": {"r²SCAN+rVV10": 1.94, "rev-vdW-DF2": 1.71, "optB88-vdW": 1.94, "HSE06-D3(BJ)": 2.13, "ωB97M-V": 2.07, "spread": "0.42 eV (22%)"}, "vibrations": "calculated", "log10_rate_per_molecule_per_second": {"r²SCAN+rVV10": [-3.0, 1.1, 3.8], "rev-vdW-DF2": [-0.2, 3.4, 5.8], "optB88-vdW": [-2.9, 3.9], "HSE06-D3(BJ)": [-5.3, -0.7, 2.3], "ωB97M-V": [-4.6, -0.2, 2.8]}, "notes_on_the_results": {"doubts": ["Its saddle is very loose, or another motion's.", "The step C₄H₉S* + H* → BuSH uses up a cell's 1 remaining acidic H, so by itself it can take at most 1 of its 5 molecules, and only thins the layer.", "The layer is crowded, in that its weakest molecule gains 0.5 eV less than a lone one in r²SCAN+rVV10. Any one molecule's loss can relieve that, so a fast loss may only thin the layer."]}}, "notes_on_the_results": {"doubts": ["At 200 °C, with the inhibitor at 100 Pa and what it gives off at 0.1 Pa, this layer's free energy is about 0.3 eV a cell above that of a layer of 3 molecules, by r²SCAN+rVV10 and a lone molecule's thermal terms. So it would fill only with more of the inhibitor, or less of that gas."]}}}, "precursor_on_a_full_layer": {"Cu(111)": {"note": "These take the layer as given, though r²SCAN+rVV10 doesn't show it to stay at 350 °C.", "cell": "1.48 nm², with 234 atoms in the slab and its layer, 2×2 k-points and a cutoff of 510 eV", "whole_molecule": {"held_by": "no bond or hydrogen bond, going by distances", "shortest_distances_Å": {"its Hf to an inhibitor's H": 2.91}, "height_of_its_Hf_above_the_undisturbed_layer's_highest_heavy_atom_Å": 3.7, "bader_charge_of_the_bound_molecule_e": -0.02, "binding_energy_eV": {"r²SCAN+rVV10": -0.3, "rev-vdW-DF2": -0.29, "optB88-vdW": -0.44, "spread": "0.15 eV (50%)"}, "vibrations": "estimated", "desorption": {"log10_rate_constant_per_second": {"r²SCAN+rVV10": ["at once", "at once", "at once"], "rev-vdW-DF2": ["at once", "at once", "at once"], "optB88-vdW": [12.5, "at once", "at once"]}}}, "fastest_reaction_by_r²SCAN+rVV10_at_250_C": {"equation": "HfCl₄ → HfCl₃* + Cl*", "doubts": ["Its way in between the inhibitors wasn't followed all the way from the gas, and may have a higher point.", "Some of these results are doubtful; see the notes after them."], "sort": "scission of its Hf–Cl bond", "lengths_at_its_top_Å": {"Hf–Cl, parting": 3.44}, "vibrations": "from the clean face and estimated", "log10_prefactor_per_second_at_250_C": 12.7, "notes_on_the_results": {"doubts": ["Its product is a neutral HfC₄H₉SCl₃ with no bond to the face or the layer, which could desorb. That wasn't calculated, so its rate isn't that of anything's staying, and leaves out any escape before that product falls back.", "The search moved inhibitors by up to 2.3 Å across the face, and the energies include that. No barrier to those moves was calculated, so the layer may block more than this shows.", "Other bonds changed too, or an inhibitor was pushed up, and the energies include that."]}}}, "crystalline HfO₂": {"note": "These take the layer as given, though r²SCAN+rVV10 doesn't show it to stay at 250 or 350 °C.", "cell": "1.31 nm², with 186 atoms in the slab and its layer, 1×1 k-points and a cutoff of 540 eV", "doubts": ["Some of these results are doubtful; see the notes after them."], "not_searched": ["The clean face's reaction HfCl₄ → HfCl₃* + Cl* wasn't searched here."], "whole_molecule": {"held_by": "bonding of its Hf to an inhibitor's S and bonding of its Cl to the face's Hf", "shortest_distances_Å": {"its Cl to the face's Hf": 2.86, "its Hf to an inhibitor's S": 2.64}, "height_of_its_Hf_above_the_undisturbed_layer's_highest_heavy_atom_Å": -2.3, "bader_charge_of_the_bound_molecule_e": -0.12, "binding_energy_eV": {"r²SCAN+rVV10": -1.07, "rev-vdW-DF2": -0.82, "optB88-vdW": -1.08, "HSE06-D3(BJ)": -1.33, "ωB97M-V": -1.25, "spread": "0.51 eV (48%)"}, "vibrations": "estimated", "desorption": {"log10_prefactor_per_second_at_250_C": 18.4, "log10_rate_constant_per_second": {"r²SCAN+rVV10": [6.7, 9.0, 10.5], "rev-vdW-DF2": [9.7, 11.4, 12.5], "optB88-vdW": [6.5, 8.8, 10.4], "HSE06-D3(BJ)": [3.6, 6.5, 8.4], "ωB97M-V": [7.2, 9.0]}}}, "notes_on_the_results": {"doubts": ["The whole precursor also has a lower state between the inhibitors. The rates don't wait in it, and so may be too high where it's cool."]}}}, "precursor_on_a_layer_with_one_molecule_missing": {"Cu(111)": {"note": "These take the layer as given, though r²SCAN+rVV10 doesn't show it to stay at 350 °C.", "cell": "1.48 nm², with 220 atoms in the slab and its layer, 2×2 k-points and a cutoff of 510 eV", "not_searched": ["The products of scission of its Hf–Cl bond didn't keep their bonds as DFT relaxed them."], "whole_molecule": {"held_by": "no bond or hydrogen bond, going by distances", "shortest_distances_Å": {"its Hf to an inhibitor's H": 3.04}, "height_of_its_Hf_above_the_undisturbed_layer's_highest_heavy_atom_Å": 1.5, "bader_charge_of_the_bound_molecule_e": 0.01, "binding_energy_eV": {"r²SCAN+rVV10": -0.52, "rev-vdW-DF2": -0.45, "optB88-vdW": -0.69, "spread": "0.24 eV (46%)"}, "vibrations": "estimated", "desorption": {"log10_prefactor_per_second_at_250_C": 16.5, "log10_rate_constant_per_second": {"r²SCAN+rVV10": [11.6, 12.6, "at once"], "rev-vdW-DF2": [12.4, "at once", "at once"], "optB88-vdW": [9.6, 10.9, 11.8], "spread": [2.8, null, null]}}}}, "crystalline HfO₂": {"note": "These take the layer as given, though r²SCAN+rVV10 doesn't show it to stay at 250 or 350 °C.", "cell": "1.31 nm², with 174 atoms in the slab and its layer, 1×1 k-points and a cutoff of 540 eV", "not_searched": ["The clean face's reaction HfCl₄ → HfCl₃* + Cl* wasn't searched here."], "whole_molecule": {"held_by": "bonding of its Hf to an inhibitor's S, bonding of its Hf to the face's O, bonding of its Cl to the face's Hf and hydrogen bonding of its Cl to the face's H", "shortest_distances_Å": {"its Cl to the face's Hf": 2.68, "its Hf to the face's O": 2.23, "its Hf to an inhibitor's S": 2.54}, "height_of_its_Hf_above_the_undisturbed_layer's_highest_heavy_atom_Å": -3.4, "bader_charge_of_the_bound_molecule_e": -0.16, "binding_energy_eV": {"r²SCAN+rVV10": -2.05, "rev-vdW-DF2": -1.65, "optB88-vdW": -1.85, "HSE06-D3(BJ)": -2.37, "ωB97M-V": -2.22, "spread": "0.72 eV (35%)"}, "vibrations": "estimated", "desorption": {"log10_prefactor_per_second_at_250_C": 18.4, "log10_rate_constant_per_second": {"r²SCAN+rVV10": [-5.0, -0.5, 2.6], "rev-vdW-DF2": [-0.2, 3.4, 5.8], "optB88-vdW": [-2.6, 1.4, 4.2], "HSE06-D3(BJ)": [-8.7, -3.5, 0.0], "ωB97M-V": [-7.0, -2.1]}}}, "other_reactions": [{"equation": "[C₄H₉S]* + HfCl₄ → Cl* + [C₄H₉S]HfCl₃, where the inhibitor's group is in square brackets", "doubts": ["Some of these results are doubtful; see the notes after them."], "r²SCAN+rVV10": {"reaction_energy_with_the_by_product_in_the_gas_eV": 0.25}, "notes_on_the_results": {"doubts": ["It rises to its products, with no saddle.", "The surface without what leaves was built afresh from the undisturbed layer, which gave a lower form than the search's own. No path to that form was searched.", "In that form its ligand is on a like atom near the one that its path reached."]}}]}}, "comparison": {"about": "These are calculated steps on ideal slabs, and no forecast of whether or where a film grows, even where the methods agree. A rule that we built on such steps called 22 of 50 published cases of selective deposition rightly (44%), where always saying “no selectivity” gets 25. What follows comes from the same states as the rates above. The precursor's uptake is how often an empty site gains it for at least a second. Where the bound molecule stays that long, every collision is assumed to count, less any that a calculated saddle before that state turns back. Otherwise it's the collisions times the chance of its likeliest reaction that leaves its central atom there. It has a range where a product can fall back or carry that atom off, or where the whole molecule, if it ignored its neighbours, would fill most sites but leaves within a second, as the further step that uses that state up takes a second or no time. Where r²SCAN+rVV10 has a by-product leave within that second, its calculated exit is the further step, and gives no range. By our own criterion the inhibitor stays where a lone molecule takes the layer's form within 100 s at 100 Pa, and then can't return to the gas within a second. A form that loses an H to a metal, or an acidic one to a bare metallic nitride's N or a metal's adsorbed O (whose hop to the metal is assumed), stays instead unless it's over 0.2 eV uphill in free energy, with that H adsorbed or gone as H₂ at 0.1 Pa, and always where we lack the H's energy. The layer is then taken to be complete, unless heat removes one of its molecules, or takes one over the top of a scission on a metal (other than a β hydrogen's), within a second, which may only thin it, and the precursor then has no rate. Nor has it where a form that wouldn't last crosses such a top, or loses one of two fragments other than H, sooner than it returns to the gas. Otherwise, where no form stays the surface is taken to be clean, though a few molecules may still break there, and where only another form does, whose layer wasn't calculated, the precursor has no rate. A layer is full by our own cut-off on what a further molecule gains, and a missing molecule's site is as it was before the inhibitor came. Further bonds, cross-links and reactions of a molecule's leftover ligands are left out, and only a few sorts of loss were searched. A form that has given off a by-product is assumed not to return, though on a hydroxylated oxide it might, by taking a neighbouring OH's proton.", "the_inhibitor's_fate": {"Cu(111)": {"r²SCAN+rVV10": ["stays", "stays", "may decompose"], "rev-vdW-DF2": ["stays", "stays", "may decompose"], "optB88-vdW": ["stays", "stays", "thins or decomposes"]}, "crystalline HfO₂": {"r²SCAN+rVV10": ["stays but may not fill its layer", "is thinned by heat", "is thinned by heat"], "rev-vdW-DF2": ["stays but may not fill its layer", "is thinned by heat", "is thinned by heat"], "optB88-vdW": ["stays", "is thinned by heat", "is thinned by heat"], "HSE06-D3(BJ)": ["stays", "stays", "is thinned by heat"], "ωB97M-V": ["stays but may not fill its layer", "stays", "is thinned by heat"]}}, "log10_of_the_precursor's_uptake_on_Cu(111)_over_that_on_crystalline HfO₂": {"without the inhibitor": {"r²SCAN+rVV10": ["-3.0 to 0.0", "-5.5 to 0.0", "-7.2 to 0.0"], "rev-vdW-DF2": ["-8.8 to 0.0", "-10.2 to 0.0", "-11.1 to -0.1"], "optB88-vdW": ["-8.1 to 0.0", "-9.6 to 0.0", "-10.6 to 0.0"], "spread": [5.8, 4.7, 3.9]}}, "at_250_C": {"the inhibitor": "By r²SCAN+rVV10, on Cu(111) the inhibitor stays, and on crystalline HfO₂ it is thinned by heat. On Cu(111) heat breaks up a better-held molecule of the layer in very roughly 10^2 s (C₄H₉S* → C₄H₉* + S*, +1.4 eV), though its fragments lie so high, where its path ended, that they would nearly always rejoin. What that leaves can differ from the calculated gap. On crystalline HfO₂ heat removes a better-held molecule of the layer in very roughly 10^-1 s (C₄H₉S* + H* → BuSH, +1.9 eV), but that uses up the acidic H, and so only thins it. What that leaves can differ from the calculated gap. By HSE06-D3(BJ) and ωB97M-V, on crystalline HfO₂ it stays.", "without the inhibitor": "By r²SCAN+rVV10, on Cu(111) the precursor is taken up by reacting (HfCl₄ → HfCl₃* + Cl*), at about 10^-1 s⁻¹, or at about 10^4 s⁻¹ if that product, which can fall back, is used up at once. On crystalline HfO₂ the precursor binds by 3.0 eV and stays, and is assumed to be taken up at every collision, which is an upper limit, as any barrier on its way in is left out. Its calculated uptake is left undecided between the two by all 3 methods."}}}